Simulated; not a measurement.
{"formula": "La2O2Se", "space_group": "P-3m1", "property": "point defect", "of": {"defect": "interstitial O"}, "method": {"name": "HSE06 supercell at one k-point, with the atoms held where r²SCAN left them after a search in PBEsol, and corrected for its size", "program": "VASP 6.6.1, with our DFT code for the band gap and the permittivities, and pydefect 0.10.1 for the correction", "known_error": "This sort of defect wasn't checked systematically, but donors' levels deeper than 0.1 eV were 0.3 eV from measured ones on average, and anion vacancies' 0.5 eV."}, "notes": ["Charges from +2 to −2 were calculated, in a supercell of 50 atoms whose images lie 10.1 Å apart. There, at one mean-value k-point, away from Γ, VASP relaxed 16 defect structures with PBEsol, and then, with r²SCAN, the best at each charge that the defect held. A relaxation stops, often at its first step in the second functional, once it is predicted to gain under 4 meV more in the first or 8 meV in the second, and that gain is counted. One that runs out of steps may have up to 50 meV left. The size correction (after Kumagai and Oba) uses a static permittivity of 15.7 to 16.2 by axis.", "Only its likeliest places were calculated, so a lower one may have been missed. Only the nearest neighbours are listed, so longer bonds may be left out.", "The remaining notes are on the crystal's structure and ground state.", "The gap in r²SCAN is typically 20 to 30% too narrow, by our tests."], "caution": "Some of these results are doubtful; see the notes after them.", "values": {"host_band_gap_eV": 3.38, "stable_charges": [0, -2], "transition_levels": [{"charges": "0/-2", "above_valence_band_eV": 0.88, "below_conduction_band_eV": 2.5}]}, "structure": {"cell": {"a": 4.093, "c": 7.172}, "sites": [["La", "2d", "1/3", "2/3", 0.2885], ["O", "2d", "1/3", "2/3", 0.6236], ["Se", "1a", 0, 0, 0]], "relaxed_in": "r²SCAN", "starting_structure": "a measured one from the Crystallography Open Database"}, "ground_state": {"method": "r²SCAN", "program": "our DFT code", "energy_above_hull_meV_per_atom": 0, "magnetic_order": "none"}, "notes_on_the_results": {"notes": ["VASP then ran HSE06 on four of the defect's structures and on the perfect cell, with the atoms held. Those are the states that were stable in r²SCAN or might become so, and the hybrid hasn't tested any other charge. The valence-band top is the perfect cell's highest level, moved by r²SCAN's step from its k-point to the true top, and the gap of 3.4 eV is HSE06's by our DFT code.", "As the Fermi level rises through the gap, the defect's charge goes from 0 to −2. (0/−2) lies 0.88 eV above the valence-band top and 2.50 eV below the conduction-band bottom. It takes more than one electron at once (negative U), and there the charge −1 lies 0.59 eV higher. No positive state was found to be stable in the gap.", "Counting from the valence-band top, the study from r²SCAN's energies, in the same gap, has (0/−2) at 0.73 eV.", "At a charge of −2, it has 6 La at 2.63 to 2.68 Å and 6 O at 2.71 Å. At a charge of 0, it has 1 Se at 1.83 Å.", "Much of the conduction-band bottom lies on La, whose 4f levels r²SCAN misplaces, so the defect's levels are less sure than usual.", "HSE06 often makes so wide a gap too narrow, by a few tenths of an eV or, in the widest, by over 2 eV, so levels may lie further from one edge or both than is given, and one just inside the true gap may be missed."]}, "run_times": {"this_property": ["Our DFT code, r²SCAN single point (5 atoms, 144 k-points): 4 s on 4 vCPUs (Intel Xeon 6975P-C).", "Our DFT code, HSE06 single point (5 atoms, 144 k-points): 18 s on 16 vCPUs (AMD EPYC).", "Our DFT code, r²SCAN single point with band energies (5 atoms, 196 k-points, bands at 4 k-points): 6 s on 4 vCPUs (Intel Xeon Platinum 8375C).", "Our DFT code, r²SCAN DFPT Γ-point phonons, permittivity and Born charges with their ground state (5 atoms, 196 k-points, further k-points of its own for the field's response): 12 s on 16 vCPUs (AMD EPYC).", "pydefect, finite-size charge corrections, 25 runs: 2 to 4 s each on 4 vCPUs, summing to 57 s.", "Its runs, timed or not, include those on the perfect crystal, and the semilocal search for the defect's structures."]}}